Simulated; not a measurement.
{"material": "amorphous SiO₂/largely crystalline HfO₂ with an oxide layer of 75% Ba and 25% Ge", "family": "dipole layers between amorphous silica and largely crystalline hafnia", "design": {"dopant": "Ba", "codopant": "Ge", "share": 25}, "added_cations_1e14_per_cm2": {"Ba": 5.44, "Ge": 1.81}, "method": "Learned potentials made this structure. NEP89 quenched the two films, and PET-MAD relaxed them, and then, with every mass set to 25 u, melted the middle of the stack at 5000 K, held it at 3200 K for 4.5 ps, cooled it to 1400 K in 9 ps and then to 100 K, and relaxed it. r²SCAN at 500 eV (PAW, Γ point, dipole correction) then relaxed it for up to 12 steps, towards 0.12 eV/Å. Atoms tagged 0 stayed where the potentials put them, and those tagged 2 moved as one body. The undoped stacks' and crystalline oxides' values were calculated beforehand in the DFT code, with the same PAW files. A threshold shift is the vacuum step of a blank, which is the same stack with a layer of HfO₂, less this stack's.", "check_against_measurements": "This method missed its check: for six elements, differences between mean shifts were 0.32 V off, where 0.25 was allowed and predicting no change gives 0.44. That supports a large change's direction, and not its size. The other quantities are unchecked. No measured shift was compared for Ba. No measured shift was compared for Ge.", "limits": "There is no silicon channel, gate metal or fixed charge, and the layer was put at the interface by hand. The potentials have no explicit long-range electrostatics. PET-MAD's energies favour large dipoles more than r²SCAN's do, so it probably exaggerates differences between layers. The slab's free faces can set its gap. The melt's height is fixed by an assumed volume for each oxide, which the added thickness mostly repeats.", "note": "This is one small glass. Its step scatters from glass to glass by 0.6 to 1.2 V, depending on the layer, so only the mean of many is a prediction. A state's shares are as the DFT code divides it among the atoms, and another division would give other shares.", "zero_of_the_shifts": "The blank only adds HfO₂ to HfO₂, which should shift nothing, yet its vacuum step lies 0.26 ± 0.05 V from that of the stack with no layer, for an unknown cause. So the zero of these shifts is unsure by about that much, and those from the blank were mostly more negative than the measured ones.", "threshold_shift_of_all_cells_V": {"mean": -1.152, "standard_error": 0.093, "cells": 126, "mean_from_the_stack_with_no_layer": -0.889}, "r2SCAN": {"vacuum_step_hafnia_less_silica_eV": -0.192, "slab_gap_eV": 3.763, "highest_filled_state_shares": {"Si": 0.0, "O": 0.94, "Hf": 0.02, "Ba": 0.03, "Ge": 0.01}, "lowest_empty_state_shares": {"Si": 0.23, "O": 0.67, "Hf": 0.01, "Ba": 0.06, "Ge": 0.03}, "threshold_shift_V": -1.048, "largest_force_left_eV_per_angstrom": 0.087, "dopants": {"Ba": {"effective_coordination_number": 4.54, "oxygen_bond_angstrom": 2.648, "share_of_its_oxygens_on_Si": 0.48, "share_of_its_oxygens_on_Hf": 0.48}, "Ge": {"effective_coordination_number": 3.91, "oxygen_bond_angstrom": 1.759, "share_of_its_oxygens_on_Si": 0.25, "share_of_its_oxygens_on_Hf": 0.38}}, "Si_O_Si_bridges": 43, "oxygens_on_one_Si": 10, "O_O_bonds": 0}, "structure_from_the_learned_potentials": {"cell_angstrom": [10.5, 10.5, 30.0], "elements": "Si Si O O O O Si Si O Si Si Si O O Si O O O O O Si Si Si O Si Si O O Si Si O Si O O O O O Si Si O O O O O O O O O O O Si O Si O O O Si O O O Si O O O O O O O O Si Si O O O O O Hf Hf Hf O O O Hf O O O O O Hf O Hf O Hf O O O O Hf O O Hf O Hf Hf Hf O O Hf Hf O Hf O O O O O Hf O O O O O Hf Hf Hf O Hf O Hf O O O O O O Hf O O O O O Hf O Hf Ba O O Ge Ba O O O Ba Ge O O O Ba O Ba Ba O", "tags": "111011101000100000101010100111110001000011100110010010100101111001100101112111111212122221212121122212221112112222121112212121122211112222221121111111111111111111", "positions_angstrom": [[1.472, 2.37, 14.502], [8.252, 0.917, 9.389], [2.07, 5.838, 9.863], [2.651, 1.291, 7.422], [3.048, 2.417, 14.278], [9.432, 0.052, 10.094], [3.797, 8.672, 12.538], [8.625, 1.405, 6.312], [7.47, 7.804, 13.06], [2.862, 2.906, 7.352], [1.826, 6.92, 8.705], [10.411, 3.842, 6.263], [5.349, 9.184, 12.152], [6.499, 3.457, 7.586], [7.624, 4.631, 7.63], [4.256, 3.054, 6.431], [7.015, 5.874, 6.806], [8.949, 10.359, 5.89], [2.928, 9.969, 13.157], [7.37, 8.236, 5.764], [0.23, 0.287, 11.015], [3.783, 0.12, 7.459], [2.77, 4.41, 10.16], [3.461, 9.398, 6.428], [6.5, 8.0, 11.841], [7.291, 8.768, 8.97], [8.755, 1.414, 7.956], [5.602, 6.692, 11.382], [1.304, 9.841, 13.579], [8.034, 3.91, 10.481], [10.474, 1.748, 11.603], [0.868, 7.638, 17.156], [2.096, 7.242, 5.559], [6.136, 8.044, 8.08], [7.091, 1.838, 5.826], [0.847, 8.632, 14.467], [9.135, 4.276, 7.175], [0.604, 6.722, 6.046], [6.324, 7.329, 6.617], [3.176, 3.6, 8.811], [0.907, 0.824, 14.161], [0.632, 3.444, 13.433], [5.294, 4.884, 13.362], [7.843, 4.937, 9.193], [9.776, 2.42, 5.68], [7.396, 8.197, 10.464], [1.455, 8.422, 9.187], [1.421, 3.504, 6.846], [3.222, 7.095, 7.882], [9.491, 4.144, 11.269], [3.409, 7.758, 6.404], [8.639, 8.682, 8.011], [5.445, 5.163, 11.793], [4.869, 7.239, 5.895], [3.122, 8.55, 11.052], [10.0, 7.893, 5.781], [8.78, 8.806, 6.363], [1.673, 0.264, 10.251], [7.026, 10.352, 9.218], [6.754, 4.253, 11.401], [0.297, 3.286, 11.849], [1.867, 6.389, 16.925], [1.66, 3.612, 11.02], [5.224, 0.85, 7.235], [3.758, 9.966, 8.92], [0.37, 9.688, 12.188], [4.146, 4.496, 11.023], [0.204, 5.249, 5.426], [0.657, 6.54, 7.664], [2.532, 9.434, 9.861], [5.748, 2.313, 6.714], [7.876, 2.297, 10.182], [3.365, 0.88, 18.733], [6.164, 2.487, 20.88], [7.905, 2.503, 24.569], [0.836, 4.208, 18.921], [7.301, 5.935, 19.231], [4.784, 4.221, 20.427], [4.668, 7.78, 20.43], [0.882, 2.644, 15.966], [6.345, 2.346, 14.049], [2.655, 6.008, 24.563], [9.979, 7.715, 20.481], [10.346, 2.506, 24.512], [1.373, 9.172, 17.252], [7.907, 6.002, 24.564], [2.648, 9.507, 24.566], [10.3, 7.758, 22.555], [9.051, 7.755, 24.142], [9.903, 7.416, 16.366], [6.464, 9.503, 23.041], [0.949, 2.516, 20.923], [9.052, 0.752, 24.144], [0.946, 6.007, 20.877], [7.577, 4.249, 22.752], [6.048, 7.785, 19.0], [8.652, 0.645, 18.928], [3.798, 0.754, 24.142], [5.05, 0.753, 22.557], [7.58, 0.75, 22.756], [2.143, 2.55, 19.286], [5.051, 7.752, 22.555], [3.798, 7.756, 24.139], [3.801, 4.255, 24.143], [10.006, 0.739, 20.445], [8.883, 9.452, 20.713], [3.35, 4.188, 18.775], [1.215, 6.008, 23.036], [7.359, 9.573, 19.252], [6.13, 5.968, 20.906], [6.465, 6.002, 23.041], [7.578, 7.754, 22.754], [5.05, 4.253, 22.559], [10.302, 0.754, 22.556], [0.944, 9.448, 20.73], [10.347, 6.007, 24.509], [2.176, 5.908, 19.146], [6.168, 9.583, 20.908], [3.677, 9.612, 20.594], [2.328, 7.758, 22.747], [2.33, 0.757, 22.75], [7.867, 2.414, 17.107], [6.464, 2.5, 23.042], [7.53, 2.518, 19.019], [1.212, 9.507, 23.036], [8.95, 2.508, 20.577], [4.819, 0.826, 20.425], [10.342, 9.507, 24.511], [1.215, 2.506, 23.038], [2.653, 2.507, 24.567], [8.633, 4.365, 18.902], [3.146, 7.8, 18.955], [8.844, 6.041, 20.702], [6.127, 4.223, 18.933], [5.089, 9.503, 24.509], [9.052, 4.251, 24.139], [5.095, 2.503, 24.515], [5.097, 6.007, 24.515], [7.9, 9.503, 24.574], [2.329, 4.256, 22.752], [3.65, 5.962, 20.587], [9.998, 4.285, 20.451], [10.301, 4.252, 22.553], [2.223, 9.69, 19.111], [9.512, 4.362, 16.441], [3.608, 2.51, 20.694], [0.545, 7.33, 18.772], [8.296, 7.733, 17.086], [4.277, 6.359, 15.635], [8.134, 4.794, 14.283], [7.414, 6.266, 17.079], [7.688, 9.338, 16.996], [4.627, 1.743, 12.43], [6.574, 4.055, 14.419], [3.736, 7.442, 13.492], [0.841, 0.889, 18.901], [5.674, 4.302, 15.897], [5.174, 1.965, 16.411], [6.113, 0.777, 18.856], [9.646, 6.898, 13.376], [9.843, 0.515, 16.501], [8.568, 7.785, 18.883]]}, "structure_after_r2SCAN": {"cell_angstrom": [10.5, 10.5, 30.0], "elements": "Si Si O O O O Si Si O Si Si Si O O Si O O O O O Si Si Si O Si Si O O Si Si O Si O O O O O Si Si O O O O O O O O O O O Si O Si O O O Si O O O Si O O O O O O O O Si Si O O O O O Hf Hf Hf O O O Hf O O O O O Hf O Hf O Hf O O O O Hf O O Hf O Hf Hf Hf O O Hf Hf O Hf O O O O O Hf O O O O O Hf Hf Hf O Hf O Hf O O O O O O Hf O O O O O Hf O Hf Ba O O Ge Ba O O O Ba Ge O O O Ba O Ba Ba O", "tags": "111011101000100000101010100111110001000011100110010010100101111001100101112111111212122221212121122212221112112222121112212121122211112222221121111111111111111111", "positions_angstrom": [[1.322, 2.376, 14.574], [8.255, 0.912, 9.393], [2.051, 5.828, 9.85], [2.651, 1.291, 7.422], [2.912, 2.451, 14.443], [9.439, 0.044, 10.086], [3.768, 8.674, 12.58], [8.625, 1.405, 6.312], [7.467, 7.782, 13.051], [2.862, 2.906, 7.352], [1.826, 6.92, 8.705], [10.411, 3.842, 6.263], [5.327, 9.154, 12.198], [6.499, 3.457, 7.586], [7.624, 4.631, 7.63], [4.256, 3.054, 6.431], [7.015, 5.874, 6.806], [8.949, 10.359, 5.89], [2.885, 9.963, 13.213], [7.37, 8.236, 5.764], [0.224, 0.283, 11.028], [3.783, 0.12, 7.459], [2.744, 4.4, 10.163], [3.461, 9.398, 6.428], [6.475, 7.98, 11.852], [7.291, 8.768, 8.97], [8.755, 1.414, 7.956], [5.588, 6.667, 11.393], [1.251, 9.839, 13.625], [8.007, 3.905, 10.483], [10.454, 1.747, 11.601], [0.592, 7.678, 17.191], [2.096, 7.242, 5.559], [6.136, 8.044, 8.08], [7.091, 1.838, 5.826], [0.803, 8.612, 14.495], [9.135, 4.276, 7.175], [0.604, 6.722, 6.046], [6.324, 7.329, 6.617], [3.176, 3.6, 8.811], [0.833, 0.817, 14.202], [0.568, 3.443, 13.44], [5.213, 4.821, 13.353], [7.843, 4.937, 9.193], [9.776, 2.42, 5.68], [7.358, 8.194, 10.462], [1.466, 8.419, 9.196], [1.421, 3.504, 6.846], [3.222, 7.095, 7.882], [9.458, 4.143, 11.274], [3.409, 7.758, 6.404], [8.639, 8.682, 8.011], [5.416, 5.14, 11.802], [4.869, 7.239, 5.895], [3.111, 8.58, 11.082], [10.0, 7.893, 5.781], [8.78, 8.806, 6.363], [1.665, 0.269, 10.256], [7.026, 10.352, 9.218], [6.715, 4.228, 11.384], [0.258, 3.284, 11.858], [1.6, 6.437, 16.944], [1.625, 3.614, 11.024], [5.224, 0.85, 7.235], [3.758, 9.966, 8.92], [0.36, 9.697, 12.207], [4.108, 4.496, 11.023], [0.204, 5.249, 5.426], [0.657, 6.54, 7.664], [2.534, 9.444, 9.875], [5.748, 2.313, 6.714], [7.881, 2.297, 10.167], [3.079, 0.93, 18.769], [5.853, 2.53, 20.913], [7.572, 2.546, 24.608], [0.533, 4.244, 18.954], [6.998, 5.975, 19.274], [4.479, 4.263, 20.461], [4.356, 7.827, 20.469], [0.641, 2.668, 15.993], [6.194, 2.307, 14.146], [2.322, 6.05, 24.602], [9.671, 7.754, 20.515], [10.014, 2.548, 24.551], [1.064, 9.217, 17.314], [7.574, 6.044, 24.603], [2.316, 9.549, 24.605], [9.968, 7.801, 22.594], [8.719, 7.797, 24.18], [9.629, 7.489, 16.382], [6.132, 9.545, 23.08], [0.636, 2.565, 20.96], [8.72, 0.794, 24.183], [0.631, 6.048, 20.909], [7.245, 4.292, 22.791], [5.745, 7.823, 19.039], [8.361, 0.672, 18.963], [3.466, 0.797, 24.181], [4.718, 0.796, 22.596], [7.247, 0.793, 22.795], [1.844, 2.592, 19.334], [4.718, 7.795, 22.594], [3.466, 7.798, 24.178], [3.468, 4.298, 24.182], [9.7, 0.77, 20.484], [8.559, 9.482, 20.754], [3.058, 4.232, 18.812], [0.882, 6.05, 23.075], [7.054, 9.613, 19.289], [5.812, 6.01, 20.936], [6.132, 6.044, 23.08], [7.246, 7.797, 22.793], [4.718, 4.296, 22.598], [9.969, 0.797, 22.595], [0.625, 9.483, 20.757], [10.015, 6.049, 24.548], [1.879, 5.947, 19.186], [5.849, 9.627, 20.934], [3.359, 9.664, 20.645], [1.996, 7.801, 22.786], [1.997, 0.8, 22.789], [7.626, 2.462, 17.154], [6.131, 2.543, 23.081], [7.244, 2.557, 19.062], [0.88, 9.55, 23.075], [8.648, 2.546, 20.609], [4.515, 0.871, 20.461], [10.01, 9.55, 24.55], [0.883, 2.549, 23.077], [2.321, 2.549, 24.606], [8.335, 4.413, 18.954], [2.841, 7.851, 19.005], [8.525, 6.096, 20.742], [5.826, 4.262, 18.964], [4.757, 9.545, 24.548], [8.719, 4.294, 24.178], [4.763, 2.545, 24.554], [4.765, 6.049, 24.554], [7.567, 9.546, 24.613], [1.997, 4.299, 22.791], [3.333, 6.003, 20.625], [9.697, 4.33, 20.494], [9.969, 4.295, 22.592], [1.926, 9.75, 19.161], [9.302, 4.406, 16.563], [3.298, 2.554, 20.739], [0.235, 7.327, 18.788], [8.009, 7.776, 17.111], [4.118, 6.378, 15.72], [7.992, 4.738, 14.361], [7.131, 6.304, 17.108], [7.38, 9.372, 17.018], [4.45, 1.817, 12.557], [6.427, 4.016, 14.497], [3.689, 7.428, 13.509], [0.544, 0.935, 18.946], [5.457, 4.317, 15.916], [4.88, 1.997, 16.497], [5.822, 0.822, 18.889], [9.604, 6.833, 13.526], [9.539, 0.576, 16.533], [8.28, 7.835, 18.902]]}, "run_times": ["melt and quench of 2 cells with the learned potential PET-MAD, 64 runs (162 atoms): 2,371 to 5,927 s each on 4 vCPUs (AMD EPYC, Intel Xeon).", "r²SCAN relaxation, 126 runs (162 atoms): 121 to 983 s each on 16 vCPUs (AMD EPYC, Intel Xeon).", "HSE06 single point, 4 runs (162 atoms): 377 to 1,024 s each on 16 vCPUs (AMD EPYC, Intel Xeon).", "r²SCAN relaxation (162 atoms): 635 s on 16 vCPUs (AMD EPYC)."]}